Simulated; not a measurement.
{"property": "the formation energy of a kink in a step, from a kinked vicinal face", "crystal": "bcc Ta", "terrace": "(110)", "step": "the step along [1-11]", "kinked_faces": "(17 14 -5) and (15 10 -3)", "series": ["Kinks in the step along [1-11] on Ta(110), by the kinks' spacing", "Kinks every 4 periods in the step along [1-11] between the (110) terraces of bcc crystals, by the crystal"], "method": "Plane-wave PAW DFT in VASP 6.6.1, in r²SCAN+rVV10, PBEsol, RPBE and LDA, with the dataset Ta_pv (made for PBE), a cutoff of 400 eV and 0.3 eV of first-order Methfessel–Paxton smearing, from which the energies are extrapolated to none. In rVV10, b is 11.95. PBEsol relaxed the atoms, keeping their symmetry, until no force passed 0.009 eV/Å, with rough real-space projectors and at least 8 k-points in the whole zone. Each method's energy is a single point on that structure, stretched to the method's own bulk lattice, on at least 32 k-points in PBEsol and as dense a mesh in the others. Each slab's energy includes a small correction for the truncation of its Ewald sum. The runs have no spin. There is no spin–orbit, zero-point or thermal term. No reconstruction was tried, though some real faces and edges have one.", "definitions": "At a kink a step moves sideways by one row of atoms. Its energy is that of a vicinal face with regularly kinked steps, less that of its terraces, from flat slabs, and less that of the same length of straight step, from a vicinal face with nearly the same terraces' width and thickness. It includes the kinks' interaction at this spacing. This step has 2 sorts of kink, and the value is their mean, which is half the energy of making a pair. The energy of one that turns one way, against one that turns the other, depends on our measuring the step's length by perpendicular projection. The distance between thermal kinks is an estimate for independent single kinks with no vibrational entropy: a × (1 + exp(ε/kT)/2), where a is the spacing of the edge's atoms and ε is the kink's energy. Each slab was cut from the bulk crystal with a centre of inversion, so that its two faces are alike, and no atom is held. Lengths are in Å, and atoms are listed from the outermost in. Neighbours are those within 3.41 Å as cut. An atom's move and the mean change in its distances to them are from the slab as cut. Its d centre is the mean energy of its filled d states, relative to the Fermi level.", "kink_energy_meV": {"r²SCAN+rVV10": 121, "PBEsol": 153, "RPBE": 108, "LDA": 177}, "changes_in_PBEsol's_kink_energy_in_numerical_checks": {"slabs about 12.5 Å thick in place of 18": "-11 meV (7%)", "a k-mesh about 1.25 times as coarse each way": "-11 meV (7%)"}, "trial_with_spin": "In r²SCAN+rVV10, on the relaxation's k-mesh and begun with 1 μB on each transition-metal atom, a thinner kinked slab kept up to 0.22 μB on an atom, and changed in energy by -5 meV for each kink, with its terrace and all that lies beneath.", "mean_distance_between_thermal_kinks_nm": {"25 °C": {"r²SCAN+rVV10": 16.0, "PBEsol": 55.0, "RPBE": 9.9, "LDA": 140.0}, "200 °C": {"r²SCAN+rVV10": 3.0, "PBEsol": 6.3, "RPBE": 2.3, "LDA": 11.0}, "400 °C": {"r²SCAN+rVV10": 1.4, "PBEsol": 2.3, "RPBE": 1.2, "LDA": 3.3}}, "straight_step's_energy_at_this_thickness_meV_per_period": {"r²SCAN+rVV10": 551, "PBEsol": 523, "RPBE": 461, "LDA": 527}, "in_PBEsol": {"kinked_slabs": [{"kinks'_spacing_ang": 12.3, "terraces'_mean_width_ang": 9.6, "missing_neighbours_per_kink_beyond_the_straight_step's": 1.33, "fall_in_the_kink's_energy_by_relaxation_meV": 206, "this_kink's_own_energy_meV": 190, "its_changes_in_numerical_checks": {"slabs about 12.5 Å thick in place of 18": "-11 meV (6%)", "a k-mesh about 1.25 times as coarse each way": "-11 meV (6%)"}, "face": "(17 14 -5)", "atoms": {"Ta": 120}, "thickness_in_the_terrace's_layers": 7.7, "cell_ang": [[12.606, 0.0, 0.0], [1.068, 9.651, 0.0], [0.0, 0.0, 29.3]], "upper_face's_atoms_that_lack_neighbours": ["Ta at 8.03 5.82 23.01; 7 neighbours; moved by +0.02 -0.13 -0.29; bonds -4.7%; d centre -1.48 eV", "Ta at 10.78 5.30 22.94; 8 neighbours; moved by -0.01 -0.07 -0.21; bonds -3.0%; d centre -1.55 eV", "Ta at 0.96 4.69 22.79; 8 neighbours; moved by +0.00 -0.08 -0.22; bonds -3.0%; d centre -1.53 eV", "Ta at 3.79 4.14 22.61; 8 neighbours; moved by +0.05 -0.05 -0.25; bonds -3.2%; d centre -1.51 eV", "Ta at 6.57 3.50 22.56; 9 neighbours; moved by +0.05 -0.10 -0.15; bonds -2.2%; d centre -1.56 eV", "Ta at 9.30 3.06 22.45; 10 neighbours; moved by +0.00 +0.05 -0.12; bonds -2.0%; d centre -1.66 eV", "Ta at 12.07 2.46 22.29; 10 neighbours; moved by +0.00 +0.03 -0.13; bonds -1.9%; d centre -1.64 eV", "Ta at 2.24 1.90 22.17; 10 neighbours; moved by -0.01 +0.06 -0.11; bonds -1.7%; d centre -1.62 eV", "Ta at 5.01 1.29 22.03; 10 neighbours; moved by -0.01 +0.03 -0.11; bonds -1.5%; d centre -1.57 eV", "Ta at 7.85 0.70 21.87; 10 neighbours; moved by +0.05 +0.02 -0.12; bonds -1.4%; d centre -1.55 eV", "Ta at 10.63 0.14 21.77; 10 neighbours; moved by +0.06 +0.05 -0.07; bonds -0.9%; d centre -1.52 eV", "Ta at 1.87 9.20 21.64; 10 neighbours; moved by +0.05 +0.05 -0.06; bonds -1.0%; d centre -1.54 eV", "Ta at 4.63 8.59 21.52; 10 neighbours; moved by +0.03 +0.03 -0.03; bonds -0.9%; d centre -1.52 eV", "Ta at 7.38 8.03 21.39; 11 neighbours; moved by +0.01 +0.06 -0.02; bonds -0.7%; d centre -1.60 eV", "Ta at 10.10 7.40 21.29; 12 neighbours; moved by -0.05 +0.02 +0.03; bonds -0.5%; d centre -1.69 eV", "Ta at 12.87 6.82 21.15; 12 neighbours; moved by -0.06 +0.02 +0.03; bonds -0.3%; d centre -1.67 eV", "Ta at 3.02 6.26 21.03; 12 neighbours; moved by -0.08 +0.04 +0.06; bonds -0.2%; d centre -1.66 eV", "Ta at 5.85 5.68 20.97; 13 neighbours; moved by -0.02 +0.05 +0.14; bonds -0.1%; d centre -1.77 eV"]}, {"kinks'_spacing_ang": 10.4, "terraces'_mean_width_ang": 9.1, "missing_neighbours_per_kink_beyond_the_straight_step's": 0.67, "fall_in_the_kink's_energy_by_relaxation_meV": 147, "this_kink's_own_energy_meV": 116, "its_changes_in_numerical_checks": {"slabs about 12.5 Å thick in place of 18": "-11 meV (10%)", "a k-mesh about 1.25 times as coarse each way": "-11 meV (9%)"}, "face": "(15 10 -3)", "atoms": {"Ta": 97}, "thickness_in_the_terrace's_layers": 7.8, "cell_ang": [[10.762, 0.0, 0.0], [-3.254, 9.148, 0.0], [0.0, 0.0, 29.2]], "upper_face's_atoms_that_lack_neighbours": ["Ta at 2.03 5.32 22.89; 7 neighbours; moved by +0.03 -0.10 -0.33; bonds -5.0%; d centre -1.53 eV", "Ta at -0.67 4.67 22.83; 8 neighbours; moved by +0.08 -0.06 -0.21; bonds -3.2%; d centre -1.56 eV", "Ta at 7.33 4.01 22.66; 8 neighbours; moved by +0.08 -0.04 -0.20; bonds -2.9%; d centre -1.53 eV", "Ta at 4.50 3.40 22.48; 9 neighbours; moved by -0.01 +0.03 -0.20; bonds -2.5%; d centre -1.59 eV", "Ta at 1.75 2.70 22.40; 10 neighbours; moved by -0.01 +0.02 -0.11; bonds -1.8%; d centre -1.68 eV", "Ta at 9.74 2.03 22.21; 10 neighbours; moved by -0.02 +0.03 -0.11; bonds -1.8%; d centre -1.64 eV", "Ta at 6.99 1.37 22.08; 10 neighbours; moved by -0.02 +0.05 -0.07; bonds -1.4%; d centre -1.60 eV", "Ta at 4.28 0.70 21.91; 10 neighbours; moved by +0.02 +0.07 -0.06; bonds -1.1%; d centre -1.57 eV", "Ta at -1.72 9.15 21.73; 10 neighbours; moved by +0.03 +0.06 -0.05; bonds -1.0%; d centre -1.54 eV", "Ta at 6.30 8.47 21.59; 10 neighbours; moved by +0.04 +0.06 -0.02; bonds -0.7%; d centre -1.51 eV", "Ta at 3.52 7.76 21.43; 11 neighbours; moved by +0.02 +0.03 +0.00; bonds -0.2%; d centre -1.57 eV", "Ta at 0.73 7.05 21.27; 12 neighbours; moved by -0.03 +0.01 +0.03; bonds -0.2%; d centre -1.69 eV", "Ta at -2.03 6.35 21.10; 12 neighbours; moved by -0.03 +0.00 +0.04; bonds -0.3%; d centre -1.66 eV", "Ta at 6.00 5.70 20.94; 12 neighbours; moved by +0.00 +0.03 +0.05; bonds -0.2%; d centre -1.66 eV", "Ta at 3.25 4.99 20.62; 13 neighbours; moved by +0.00 +0.00 -0.09; bonds -1.1%; d centre -1.84 eV"]}], "straight_slab": {"terraces'_width_ang": 9.4, "face": "(4 3 -1)", "atoms": {"Ta": 27}, "thickness_in_the_terrace's_layers": 7.7, "cell_ang": [[2.843, 0.0, 0.0], [-0.948, 9.663, 0.0], [0.0, 0.0, 28.7]], "upper_face's_atoms_that_lack_neighbours": ["Ta at 1.00 4.77 22.50; 8 neighbours; moved by +0.06 -0.07 -0.21; bonds -3.2%; d centre -1.52 eV", "Ta at -0.02 2.29 21.96; 10 neighbours; moved by -0.02 +0.06 -0.12; bonds -1.8%; d centre -1.64 eV", "Ta at 1.01 9.36 21.38; 10 neighbours; moved by +0.06 +0.07 -0.05; bonds -0.9%; d centre -1.53 eV", "Ta at -0.04 6.71 20.84; 12 neighbours; moved by -0.04 +0.02 +0.05; bonds -0.2%; d centre -1.65 eV"]}}, "bulk_lattices_ang": {"r²SCAN+rVV10": {"a": 3.303}, "PBEsol": {"a": 3.282}, "RPBE": {"a": 3.339}, "LDA": {"a": 3.259}}, "doubts": ["Some of these results are doubtful; see the notes after them."], "notes_on_the_results": {"doubts": ["In r²SCAN+rVV10, spin lowers a thinner kinked slab by 5 meV for each kink, so that method's values, which are without spin, aren't of its lowest state. The other methods weren't tried with spin."]}, "run_times": ["r²SCAN+rVV10 fit of a bulk lattice, in VASP (1 atoms): 131 s on 16 vCPUs (AMD EPYC).", "PBEsol fit of a bulk lattice, in VASP (1 atoms): 31 s on 16 vCPUs (AMD EPYC).", "RPBE fit of a bulk lattice, in VASP (1 atoms): 37 s on 16 vCPUs (AMD EPYC).", "LDA fit of a bulk lattice, in VASP (1 atoms): 33 s on 16 vCPUs (AMD EPYC).", "PBEsol relaxation of a slab, in VASP, 11 runs (3 to 27 atoms): 57 to 1,126 s each on 16 vCPUs (AMD EPYC, Intel Xeon).", "r²SCAN+rVV10 single point of a slab, in VASP, 10 runs (3 to 27 atoms): 293 to 3,660 s each on 16 vCPUs (AMD EPYC).", "PBEsol relaxation of a slab, in VASP, 4 runs (67 to 120 atoms): 2,767 to 6,371 s each on 32 vCPUs (AMD EPYC, Intel Xeon).", "r²SCAN+rVV10 single point of a slab, in VASP, 4 runs (83 to 120 atoms): 612 to 32,917 s each on 32 vCPUs (AMD EPYC, Intel Xeon).", "PBEsol single point of a slab, in VASP, 12 runs (3 to 27 atoms): 73 to 1,865 s each on 16 vCPUs (AMD EPYC, Intel Xeon).", "PBEsol single point of a slab, in VASP, 6 runs (67 to 120 atoms): 3,616 to 17,398 s each on 32 vCPUs (AMD EPYC, Intel Xeon).", "RPBE single point of a slab, in VASP, 10 runs (3 to 27 atoms): 98 to 2,108 s each on 16 vCPUs (AMD EPYC, Intel Xeon).", "RPBE single point of a slab, in VASP, 2 runs (97 to 120 atoms): 9,515 to 15,758 s each on 32 vCPUs (AMD EPYC).", "LDA single point of a slab, in VASP, 10 runs (3 to 27 atoms): 97 to 1,755 s each on 16 vCPUs (AMD EPYC).", "LDA single point of a slab, in VASP, 2 runs (97 to 120 atoms): 9,124 to 16,200 s each on 32 vCPUs (AMD EPYC)."]}